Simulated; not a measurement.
{"formula": "BaB2S3O13", "space_group": "Pnma", "property": "point defect", "of": {"defect": "O vacancy", "site": ["O", "4c", 0.3813, 0.25, 0.0319]}, "method": {"name": "r²SCAN supercell at one k-point, searched from several starting structures in PBEsol, corrected for its size, and set against HSE06's band edges", "program": "VASP 6.6.1, with our DFT code for the band edges and the permittivity, and pydefect 0.10.1 for the correction", "known_error": "Seven anion vacancies' levels were 0.6 eV from measured ones on average; formation energies were 0.5 eV off for Schottky and Frenkel pairs, nearly all in halides, and a like calculation of neutral oxygen vacancies was 0.8 eV off."}, "notes": ["Only the nearest neighbours are listed, so longer bonds may be left out.", "The remaining notes are on the crystal's structure and ground state.", "The gap in r²SCAN is typically 20 to 30% too narrow, by our tests."], "caution": "Some of these results are doubtful; see the notes after them.", "values": {"stable_charges": null, "transition_levels": null, "formation_energy_with_fermi_level_at_valence_band_top_eV": null, "formation_energy_with_fermi_level_in_mid_gap_eV": null}, "structure": {"cell": {"a": 17.283, "b": 12.519, "c": 4.438}, "sites": [["Ba", "4c", 0.2166, 0.25, 0.0256], ["B", "8d", 0.0816, 0.6502, 0.5624], ["S", "4c", 0.0449, 0.25, 0.6381], ["S", "8d", 0.1497, 0.564, 0.0566], ["O", "4c", 0.0473, 0.25, 0.96], ["O", "4c", 0.1218, 0.25, 0.5081], ["O", "4c", 0.3813, 0.25, 0.0319], ["O", "8d", 0.0013, 0.1526, 0.5199], ["O", "8d", 0.0808, 0.6067, 0.8793], ["O", "8d", 0.1215, 0.5654, 0.3826], ["O", "8d", 0.165, 0.0453, 0.9824], ["O", "8d", 0.2152, 0.6356, 0.0225]], "relaxed_in": "r²SCAN", "starting_structure": "a calculated one from the Materials Project"}, "ground_state": {"method": "r²SCAN", "program": "our DFT code", "energy_above_hull_meV_per_atom": 0, "magnetic_order": "none"}, "notes_on_the_results": {"notes": ["Charges from +2 to −2 were calculated, in a supercell of 152 atoms whose images lie 8.9 Å apart. There, at one mean-value k-point, away from Γ, VASP relaxed 16 defect structures with PBEsol, and then, with r²SCAN, the best at each charge that the defect held. A relaxation stops, often at its first step in the second functional, once it is predicted to gain under 4 meV more in the first or 8 meV in the second, and that gain is counted. One that runs out of steps may have up to 50 meV left. The size correction (after Kumagai and Oba) uses a static permittivity of 5.0 to 5.9 by axis. Of two sites it is on the one that is lowest at a charge of +2, by 0.79 eV in PBEsol. Its other charges were started only there, and on another site its levels may differ. Of the eight sites that O has, only three were calculated.", "The band edges are HSE06's, by our DFT code, 8.5 eV apart. Aligned by the mean electrostatic potential, HSE06's valence-band top lies 0.87 eV below r²SCAN's, and its conduction-band bottom 0.44 eV above r²SCAN's, whose gap is 7.17 eV with the supercell's settings. Unless it is said below, a deep level stays put while those edges move, so its depth changes by that edge's shift.", "The defect's levels aren't settled, since at a charge of −2 a run didn't finish or didn't settle.", "The study goes on without counting those runs of the defect, so none of the numbers below is settled. As the Fermi level rises through the gap, the defect's charge goes from +2 to 0, then −2. (+2/0) lies 2.86 eV above the valence-band top and 5.61 eV below the conduction-band bottom. It takes more than one electron at once (negative U), and there the charge +1 lies 0.44 eV higher. (0/−2) lies 5.46 eV above the valence-band top and 3.01 eV below the conduction-band bottom. It takes more than one electron at once (negative U), and there the charge −1 lies 0.45 eV higher.", "At a charge of +2, its 2 nearest B (at first 1.41 Å away) move about 0.55 Å outwards. At a charge of 0, its 2 nearest B (at first 1.41 Å away) move about 0.25 Å inwards. At a charge of −2, one O atom nearby moves 1.7 Å, to lie between two empty sites, and then has 1 B at 1.28 Å.", "Formation energy, not settled: 3.90 eV with the Fermi level in mid-gap (−1.81 eV at the valence-band top and −2.13 eV at the conduction-band bottom), under the conditions of growth that favour the defect most, with a chemical potential, counted from the element at 0 K, of −1.72 eV for O, in equilibrium with elemental S, solid BaSO₄ from the Materials Project and solid B₂O₃ from the Materials Project. Under the conditions that favour it least, it costs 0.62 eV more. Where the energy is below zero, the defect would form until it had moved the Fermi level.", "At a charge of −2 the defect can capture a hole from the valence-band top, which frees 5.01 eV. Its luminescence isn't settled, since its levels aren't, so these numbers are only for information. The atoms then move, by 14.6 amu^½ Å in mass-weighted distance, and give 1.58 eV to phonons, so the emission peaks at 3.44 eV. Of that relaxation, 0.34 eV is the correction for the cell's size, mostly for the ions' polarisation beyond it. The motion and its forces are only those within the cell. By the forces that set off that motion, the phonons' mean energy is 73 meV, and so the Huang–Rhys factor is 22. That makes the band 0.80 eV wide at half its height in the cold, and 0.85 eV at 300 K. The two states' parabolas cross 1.9 eV up, which is the classical barrier to capture without light. Any error in HSE06's gap passes into these energies. This capture is at the level (−1/−2), 5.01 eV above the valence-band top and 3.46 eV below the conduction-band bottom. That isn't among the levels above, since the state at a charge of −1 misses being stable by 0.45 eV where it comes nearest. In that state, with one unpaired electron and 44% of the atoms' spin on one O, one O atom nearby moves 1.6 Å, to lie between two empty sites, and then has 1 B at 1.34 Å.", "At a charge of −2 at least one starting structure didn't settle, or rearranged the whole cell, and is left out. It didn't settle on every site, so a lower one may have been missed."]}, "run_times": {"this_property": ["Our DFT code, r²SCAN single point (76 atoms, 12 k-points): 18 s on 16 vCPUs (AMD EPYC).", "Our DFT code, HSE06 single point with band energies (76 atoms, 6 k-points, bands at 1 k-point): 4.3 min on 32 vCPUs (AMD EPYC).", "Our DFT code, r²SCAN single point with band energies (76 atoms, 24 k-points, bands at 4 k-points): 21 s on 16 vCPUs (AMD EPYC).", "Our DFT code, r²SCAN DFPT Γ-point phonons, permittivity and Born charges with their ground state (76 atoms, 12 k-points, further k-points of its own for the field's response): 6.2 min on 16 vCPUs (AMD EPYC).", "pydefect, finite-size charge corrections, 16 runs: 2 to 5 s each on 4 vCPUs (AMD EPYC), summing to 55 s.", "Its runs, timed or not, include those on the perfect crystal, and any on an element, but not those behind its hull of competing phases."]}}